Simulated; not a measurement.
{"formula": "YMn5Si3", "space_group": "Cmcm", "property": "relaxed structure and formation energy", "method": {"name": "r²SCAN", "program": "dft", "known_error": "On magnetic metals in our tests, it missed measured formation enthalpies by 0.08 eV per atom and volumes by 2% on average. Its competing phases and elements may have used any of our builds. Put on one zero, their energies agreed within 0.13 meV per atom in nine of ten, but about one magnetic run in fifty ended in another state."}, "notes": ["A learned potential took the relaxation's first steps, and DFT finished it. No distortion of lower symmetry was looked for, except any that an order of spins or orbitals brings, so the crystal may be unstable against one.", "The hull is built from a list of measured and predicted phases of these elements, in the same method. Most of those were relaxed by a learned potential and then loosely by DFT, which in a few left the potential's cell as it was.", "In our tests the cohesive energies of 22 transition metals missed by 0.4 eV per atom on average, and a compound carries its elements' errors in proportion.", "The states at the Fermi level are averaged over about 0.1 eV.", "A label such as Mn1 counts that element's sites, in the structure's order.", "The formation energy is relative to hcp Y (ferromagnetic in r²SCAN, unlike the real metal; the moments lower that metal by about 40 meV per Y atom), antiferromagnetic δ-Mn (lower in r²SCAN than its usual form) and diamond Si.", "Our list of phases has no other structure of this formula, so none was compared.", "A non-collinear magnetic order, of which none was calculated, may be lower.", "r²SCAN can give a metal moments that are too large, or that the real one lacks, and can choose the wrong order.", "r²SCAN's large moments on Mn made several metals' volumes over 5% too large in our tests."], "caution": "Some of these results are doubtful; see the notes after them.", "structure": {"cell": {"a": 3.811, "b": 12.433, "c": 11.592}, "sites": [["Y", "4c", 0, 0.1619, 0.25], ["Mn", "4a", 0, 0, 0], ["Mn", "8f", 0, 0.1947, 0.5546], ["Mn", "8f", 0, 0.4398, 0.1428], ["Si", "4c", 0, 0.8776, 0.25], ["Si", "8f", 0, 0.3866, 0.5588]], "relaxed_in": "r²SCAN", "before_relaxation": {"source": "a calculated one from the Alexandria database", "space_group": "Cmcm", "cell": {"a": 3.833, "b": 12.146, "c": 11.1}, "sites": [["Y", "4c", 0, 0.1684, 0.25], ["Mn", "4a", 0, 0, 0], ["Mn", "8f", 0, 0.1922, 0.5544], ["Mn", "8f", 0, 0.4421, 0.1481], ["Si", "4c", 0, 0.8772, 0.25], ["Si", "8f", 0, 0.3821, 0.556]]}}, "values": {"formation_energy_eV_per_atom": -0.372, "energy_above_hull_meV_per_atom": 107, "cohesive_energy_eV_per_atom": 4.18, "band_gap_eV": 0.0, "states_at_fermi_level_per_eV_per_atom": 0.5, "unenhanced_sommerfeld_coefficient_mJ_per_K2_per_mol_of_atoms": 1.19, "density_g_per_cm3": 5.42, "volume_Å3_per_atom": 15.26, "magnetic_order": "antiferromagnetic", "kind_of_order_is_decided_in_this_method": true, "net_moment_μB_per_formula_unit": 0.0, "dimensions_of_bonding": 3, "is_polar": false, "nearest_neighbours_Å": {"Mn–Si": 2.37, "Y–Si": 2.98}, "neighbours": {"Y": "7 Si (4 at 2.98, 2 at 3.29 and 1 at 3.53 Å) and 14 Mn at 3.46 to 3.67 Å", "Mn1": "4 Si at 2.47 Å and 6 Mn (2 at 2.50 and 4 at 2.63 Å)", "Mn2": "4 Si (1 at 2.39, 1 at 2.44 and 2 at 2.53 Å), 5 Mn (1 at 2.50, 2 at 2.67 and 2 at 2.73 Å) and 3 Y (2 at 3.46 and 1 at 3.55 Å)", "Mn3": "4 Si (1 at 2.37, 2 at 2.40 and 1 at 2.43 Å) and 5 Mn (1 at 2.48, 2 at 2.63 and 2 at 2.73 Å)", "Si1": "6 Mn (4 at 2.40 and 2 at 2.44 Å) and 3 Y (2 at 3.29 and 1 at 3.53 Å) [2 more Mn at 3.27 Å]", "Si2": "7 Mn at 2.37 to 2.53 Å and 2 Y at 2.98 Å"}, "shortest_distances_of_other_pairs_Å": {"Si–Si": 3.13, "Y–Y": 3.81}, "lowest_mixture_of_other_formulas": [{"formula": "YMn4Si2", "space_group": "P4_2/mnm", "share_of_atoms": 0.518, "formation_energy_eV_per_atom": -0.482, "structure_is_by_analogy": true}, {"formula": "Mn5Si3", "space_group": "P6_3/mcm", "share_of_atoms": 0.296, "formation_energy_eV_per_atom": -0.378, "structure_is_from": "the Materials Project"}, {"formula": "YMn2Si2", "space_group": "I4/mmm", "share_of_atoms": 0.185, "formation_energy_eV_per_atom": -0.631, "structure_is_from": "the Materials Project"}], "energy_above_that_mixture_meV_per_atom": 107}, "notes_on_the_results": {"notes": ["In its magnetic order, a distortion shifts atoms by up to 0.10 Å, which is averaged out in the structure that is given."]}, "run_times": {"relaxation_and_ground_state": ["The learned potential PET-OMat, first guess at the structure, which DFT may not use (18 atoms): 16 s on 4 vCPUs (AMD EPYC).", "r²SCAN single point, 3 runs (18 atoms): from 31 s (192 k-points, light settings) to 46 s (40 k-points, spin-polarised) on 4 vCPUs (Intel Xeon), summing to 2.0 min.", "r²SCAN single point, 107 runs (spin-polarised): from 10 s (18 atoms, 192 k-points, light settings) to 96 s (36 atoms, 162 k-points) on 16 vCPUs (Intel Xeon), summing to 74 min.", "r²SCAN relaxation, 14 runs (spin-polarised): from 34 s (18 atoms, 180 k-points, 2 steps) to 3.7 min (36 atoms, 90 k-points, 7 steps) on 16 vCPUs (Intel Xeon), summing to 27 min.", "r²SCAN single point with band energies (18 atoms, 324 k-points, bands at 214 k-points, spin-polarised): 65 s on 16 vCPUs (AMD EPYC).", "Together these used 27 vCPU-hours."]}}